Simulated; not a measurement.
{"formula": "Sr3La4O9", "space_group": "R3", "property": "band gap", "method": {"name": "HSE06, without phonons or spin–orbit coupling, but for the values that name the coupling", "program": "dft"}, "structure": {"cell": {"a": 6.197, "c": 26.864}, "sites": [["Sr", "3a", 0, 0, 0], ["Sr", "3a", 0, 0, 0.1804], ["Sr", "3a", 0, 0, 0.5676], ["La", "3a", 0, 0, 0.3085], ["La", "3a", 0, 0, 0.4365], ["La", "3a", 0, 0, 0.7412], ["La", "3a", 0, 0, 0.8727], ["O", "9b", 0.0002, 0.6186, 0.1522], ["O", "9b", 0.0206, 0.6443, 0.0376], ["O", "9b", 0.0496, 0.3376, 0.9239]], "relaxed_in": "r²SCAN", "starting_structure": "a calculated one from the Alexandria database"}, "values": {"band_gap_eV": 4.59, "gap_type": "direct", "valence_top_at": "Γ", "conduction_bottom_at": "Γ", "least_direct_gap_eV": 4.59, "band_gap_with_spin_orbit_eV": 4.56}, "ground_state": {"method": "r²SCAN", "program": "dft", "energy_above_hull_meV_per_atom": 113, "band_gap_eV": 3.53, "magnetic_order": "none"}, "notes_on_the_results": {"notes": ["The gap with spin–orbit coupling is HSE06's, less the 0.03 eV that the coupling takes from the gap in r²SCAN on this structure.", "The remaining notes are on the crystal's structure and ground state.", "Another structure of this formula, one from the Materials Project in space group Cc, lies 74 meV per atom below the crystal."], "on_the_method": {"known_error": "In our tests on crystals other than halides to which it gave 4 to 6 eV, HSE06 missed 14 measured band gaps by 0.4 eV on average, nearly always too narrow, and 28 edges of absorption by as much, either way."}}, "run_times": {"this_property": ["HSE06 single point with band energies (16 atoms, 25 k-points, bands at 4 k-points): 34 s on 16 vCPUs (AMD EPYC).", "r²SCAN+SOC single point with band energies (16 atoms, 32 k-points, with a search for the band edges over many further k-points): 60 s on 16 vCPUs (AMD EPYC).", "Together these used 25 vCPU-minutes.", "Of these, the runs added for a study of the band edges with spin–orbit coupling (methods run: r²SCAN+SOC) used 16 vCPU-minutes.", "A calculation may also rest on runs that weren't added for it."]}}